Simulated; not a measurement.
{"formula": "Sr3LaCo2Ta2O12", "space_group": "Pm", "property": "relaxed structure and formation energy", "method": {"name": "r²SCAN+U (U = 2.3 eV on Co)", "program": "dft", "known_error": "On oxides and halides with a U in our tests, it missed measured formation enthalpies by 0.03 eV per atom and volumes by 1% on average. Its competing phases and elements may have used any of our builds. Put on one zero, their energies agreed within 0.13 meV per atom in nine of ten, but about one magnetic run in fifty ended in another state."}, "notes": ["A learned potential took the relaxation's first steps, and DFT finished it. No distortion of lower symmetry was looked for, except any that an order of spins or orbitals brings, so the crystal may be unstable against one.", "The values with spin–orbit coupling rest on a further run, with no atom moved and the spins started along c. All the others leave it out.", "The hull is built from a list of measured and predicted phases of these elements, in the same method. Most of those were relaxed by a learned potential and then loosely by DFT, which in a few left the potential's cell as it was.", "The energies of the metals with a U, and of O₂, F₂ and Cl₂, each have a shift that is fitted to measured formation enthalpies.", "A label such as Sr1 counts that element's sites, in the structure's order.", "Its gap is called direct or indirect in the zone of the magnetic cell, which is twice as large as the crystal's primitive cell and folds its bands.", "In our tests on oxides, the gap in r²SCAN with a U missed measured ones by 0.5 eV on average, and was about as often too wide as too narrow.", "r²SCAN+U can choose the wrong magnetic order, or give one to a crystal that really has none.", "With a U, an order of the d orbitals can distort a crystal far more than it really does."], "caution": "Some of these results are doubtful; see the notes after them.", "structure": {"cell": {"a": 5.701, "b": 5.632, "c": 15.727, "beta": 90.03}, "sites": [["Sr", "1a", 0, 0, 0], ["Sr", "1a", 0.0059, 0, 0.2508], ["Sr", "1a", 0.0149, 0, 0.7525], ["Sr", "1b", 0.4965, 0.5, 0.7513], ["Sr", "1b", 0.4988, 0.5, 0.2498], ["Sr", "1b", 0.5139, 0.5, 0.501], ["La", "1a", 0.0093, 0, 0.5018], ["La", "1b", 0.5081, 0.5, 0.9999], ["Co", "1a", 0.5013, 0, 0.1308], ["Co", "1a", 0.5059, 0, 0.3748], ["Co", "1a", 0.5086, 0, 0.6222], ["Co", "1b", 0.0033, 0.5, 0.8767], ["Ta", "1a", 0.5043, 0, 0.8751], ["Ta", "1b", 0.006, 0.5, 0.124], ["Ta", "1b", 0.0066, 0.5, 0.6297], ["Ta", "1b", 0.0101, 0.5, 0.3744], ["O", "1a", 0.431, 0, 0.4905], ["O", "1a", 0.4422, 0, 0.0071], ["O", "1a", 0.5596, 0, 0.2496], ["O", "1a", 0.5755, 0, 0.7555], ["O", "1b", 0.0739, 0.5, 0.4979], ["O", "1b", 0.081, 0.5, 0.0051], ["O", "1b", 0.935, 0.5, 0.7474], ["O", "1b", 0.9359, 0.5, 0.2509], ["O", "2c", 0.2442, 0.2549, 0.1442], ["O", "2c", 0.2476, 0.2548, 0.357], ["O", "2c", 0.2489, 0.2541, 0.6378], ["O", "2c", 0.2625, 0.2453, 0.8636], ["O", "2c", 0.7392, 0.2506, 0.9004], ["O", "2c", 0.7526, 0.2601, 0.1085], ["O", "2c", 0.7697, 0.2492, 0.3927], ["O", "2c", 0.7734, 0.2509, 0.6009]], "relaxed_in": "r²SCAN+U (U = 2.3 eV on Co)", "before_relaxation": {"source": "a calculated one from the Materials Project", "space_group": "Pmm2", "cell": {"a": 5.689, "b": 5.693, "c": 15.992}, "sites": [["Sr", "1a", 0, 0, 0], ["Sr", "1a", 0, 0, 0.2512], ["Sr", "1a", 0, 0, 0.5064], ["Sr", "1d", 0.5, 0.5, 0.0019], ["Sr", "1d", 0.5, 0.5, 0.5036], ["Sr", "1d", 0.5, 0.5, 0.7525], ["La", "1a", 0, 0, 0.7482], ["La", "1d", 0.5, 0.5, 0.2534], ["Co", "1b", 0, 0.5, 0.1261], ["Co", "1b", 0, 0.5, 0.3728], ["Co", "1b", 0, 0.5, 0.88], ["Co", "1c", 0.5, 0, 0.6276], ["Ta", "1b", 0, 0.5, 0.6273], ["Ta", "1c", 0.5, 0, 0.1265], ["Ta", "1c", 0.5, 0, 0.3804], ["Ta", "1c", 0.5, 0, 0.8734], ["O", "1b", 0, 0.5, 0.0118], ["O", "1b", 0, 0.5, 0.242], ["O", "1b", 0, 0.5, 0.5041], ["O", "1b", 0, 0.5, 0.7523], ["O", "1c", 0.5, 0, 0.0025], ["O", "1c", 0.5, 0, 0.2511], ["O", "1c", 0.5, 0, 0.5001], ["O", "1c", 0.5, 0, 0.7534], ["O", "4i", 0.2415, 0.2479, 0.6319], ["O", "4i", 0.2505, 0.2426, 0.8768], ["O", "4i", 0.2589, 0.2486, 0.1299], ["O", "4i", 0.2591, 0.2508, 0.3701]]}}, "values": {"formation_energy_eV_per_atom": -2.982, "energy_above_hull_meV_per_atom": 0, "band_gap_eV": 1.07, "gap_is_direct": true, "least_direct_gap_eV": 1.07, "density_g_per_cm3": 7.06, "volume_Å3_per_atom": 12.62, "magnetic_order": "antiferromagnetic", "kind_of_order_is_decided_in_this_method": false, "net_moment_μB_per_formula_unit": 0.0, "formation_energy_with_spin_orbit_eV_per_atom": -2.981, "band_gap_with_spin_orbit_eV": 1.03, "dimensions_of_bonding": 3, "is_polar": true, "nearest_neighbours_Å": {"Co–O": 1.87, "Ta–O": 1.9, "La–O": 2.41, "Sr–O": 2.49}, "neighbours": {"Sr1, Sr2, Sr5 and Sr6": "11 O at 2.49 to 3.07 Å [1 more O at 3.16 to 3.21 Å]", "Sr3 and Sr4": "12 O at 2.50 to 3.20 Å [distorted SrO₁₂ cuboctahedron]", "La1 and La2": "11 O at 2.41 to 3.05 Å [1 more O at 3.27 to 3.30 Å]", "Co1 and Co2": "6 O at 1.87 to 2.08 Å [CoO₆ octahedron, uneven bonds, angles 85 to 94°]", "Co3 and Co4": "6 O at 2.07 to 2.13 Å [CoO₆ octahedron, angles 84 to 94°]", "Ta1, Ta2, Ta3 and Ta4": "6 O at 1.90 to 2.11 Å [TaO₆ octahedron, uneven bonds, angles 84 to 95°]", "O1": "2 Co at 1.87 and 2.12 Å (155° apart), 1 La at 2.41 Å and 2 Sr at 2.86 Å", "O2": "1 Co at 1.98 Å, 1 Ta at 2.11 Å (Co–O–Ta 161°), 1 Sr at 2.52 Å and 2 La at 2.84 Å", "O3": "2 Co at 1.90 and 1.99 Å (161° apart) and 3 Sr (1 at 2.54 and 2 at 2.84 Å)", "O4 and O7": "1 Ta at 1.90 to 1.92 Å, 1 Co at 2.07 to 2.13 Å (Ta–O–Co 157 to 158°) and 3 Sr (1 at 2.50 to 2.51 and 2 at 2.85 Å)", "O5": "2 Ta at 1.98 and 2.11 Å (159° apart), 1 Sr at 2.51 Å and 2 La at 2.84 Å", "O6": "1 Ta at 1.92 Å, 1 Co at 2.07 Å (Ta–O–Co 155°), 1 La at 2.44 Å and 2 Sr at 2.85 Å", "O8": "2 Ta at 1.99 and 2.03 Å (156° apart) and 3 Sr (1 at 2.49 and 2 at 2.84 Å)", "O9, O10 and O12": "1 Ta at 1.95 to 1.96 Å, 1 Co at 2.06 to 2.07 Å (Ta–O–Co 164 to 169°), 3 Sr (2 at 2.59 to 2.64 and 1 at 2.96 to 3.06 Å) and 1 La at 2.93 to 3.05 Å", "O11 and O15": "1 Ta at 1.96 to 1.99 Å, 1 Co at 2.07 to 2.08 Å (Ta–O–Co 164 to 169°), 3 Sr at 2.65 to 3.07 Å and 1 La at 2.60 to 2.91 Å", "O13, O14 and O16": "1 Ta at 1.98 to 1.99 Å, 1 Co at 2.08 to 2.09 Å (Ta–O–Co 157 to 163°), 1 La at 2.48 to 2.58 Å and 3 Sr (1 at 2.57 to 2.65 and 2 at 2.98 to 3.17 Å)"}, "shortest_distances_of_other_pairs_Å": {"Sr–Co": 3.38, "Sr–Ta": 3.38, "La–Co": 3.42, "La–Ta": 3.43, "Co–Co": 3.84, "Co–Ta": 3.89, "Sr–Sr": 3.89, "Sr–La": 3.91, "Ta–Ta": 3.94}, "lowest_mixture_of_other_formulas": [{"formula": "Sr2CoTaO6", "space_group": "Fm-3m", "share_of_atoms": 0.458, "formation_energy_eV_per_atom": -2.87, "structure_is_from": "the Materials Project"}, {"formula": "La3Co2TaO9", "space_group": "P2_1/c", "share_of_atoms": 0.25, "formation_energy_eV_per_atom": -3.078, "structure_is_from": "the Materials Project"}, {"formula": "Sr5Ta4O15", "space_group": "P-3c1", "share_of_atoms": 0.2, "formation_energy_eV_per_atom": -3.421, "structure_is_from": "the Materials Project"}, {"formula": "Sr4CoTaO8", "space_group": "Cmmm", "share_of_atoms": 0.058, "formation_energy_eV_per_atom": -2.949, "structure_is_by_analogy": true}, {"formula": "CoO", "space_group": "P6_3mc", "share_of_atoms": 0.033, "formation_energy_eV_per_atom": -1.233, "structure_is_from": "the Materials Project"}], "energy_above_that_mixture_meV_per_atom": 0}, "notes_on_the_results": {"notes": ["The crystal's relaxation began in space group Pmm2 with 40 atoms in the primitive cell, and didn't keep that symmetry.", "Through its 11 to 12 O, each Sr shares faces with 2 to 5 Sr, 1 to 2 La, 2 to 4 Co and 2 to 4 Ta, edges with 0 to 2 Sr, 0 to 2 La, 0 to 2 Co and 0 to 2 Ta, and corners with 6 to 10 Sr and 0 to 4 La. Through its 11 O, La1 shares faces with 4 Sr, 2 Co and 4 Ta, edges with 2 Sr and 2 Co, and corners with 8 Sr and 2 La. Through its 11 O, La2 shares faces with 4 Sr, 3 Co and 3 Ta, edges with 2 Sr, 1 Co and 1 Ta, and corners with 8 Sr and 2 La. Through its 6 O, each Co shares faces with 4 to 6 Sr and 1 to 2 La, edges with 0 to 2 Sr and 0 to 1 La, and corners with 0 to 2 Co (Co–O–Co 155 to 161°) and 4 to 6 Ta. Through its 6 O, each Ta shares faces with 4 to 5 Sr and 1 to 2 La, edges with 1 to 2 Sr and 0 to 1 La, and corners with 4 to 6 Co and 0 to 2 Ta (Ta–O–Ta 156 to 159°).", "The formation energy is relative to fcc Sr (ferromagnetic in r²SCAN, unlike the real metal; the moments lower that metal by about 8 meV per Sr atom), double hcp La, Co's fitted energy, bcc Ta and O₂'s fitted energy.", "The CoO in the mixture lies 4 meV per atom below its usual form, which is in space group Fm-3m (COD 1533087).", "No other structure of this formula was found to lie lower.", "Occupations of the d shells' natural orbitals, out of 1 for each spin, with U = 2.3 eV on Co: Co2, majority 1.00 × 3, 0.99, 0.98 and minority 0.99, 0.42, 0.19, 0.18, 0.16; Co3, majority 1.00, 0.99 × 3, 0.98 and minority 0.99 × 2, 0.12 × 2, 0.05; Co1, majority 1.00 × 3, 0.99 × 2 and minority 0.99, 0.39, 0.19, 0.17, 0.16; Co4, majority 1.00 × 2, 0.99 × 3 and minority 0.99 × 2, 0.12 × 2, 0.05.", "The electrons with a U may settle in several states, and this is the lowest that a search found in this cell. The orbitals with a U have less symmetry than the starting structure, and the atoms were free to follow."]}, "run_times": {"relaxation_and_ground_state": ["The learned potential PET-OMat, first guess at the structure, which DFT may not use (40 atoms): 13 s on 4 vCPUs (AMD EPYC).", "r²SCAN+U single point, 2 runs (40 atoms, 18 k-points, spin-polarised): 9.4 to 11 min each on 4 vCPUs (AMD EPYC).", "r²SCAN+U single point, 22 runs (spin-polarised): from 2.9 min (40 atoms, 60 k-points, light settings) to 75 min (80 atoms, 30 k-points, light settings) on 16 vCPUs (AMD EPYC), summing to 4.0 h.", "r²SCAN+U single point, 6 runs (80 atoms, spin-polarised): from 26 min (30 k-points, light settings) to 4.6 h (100 k-points) on 32 vCPUs, summing to 8.6 h.", "r²SCAN+U search for the lowest filling of the orbitals, 2 runs (40 atoms, 9 k-points, spin-polarised, light settings): 25 to 35 min each on 4 vCPUs (AMD EPYC).", "r²SCAN+U search for the lowest filling of the orbitals (80 atoms, 9 k-points, spin-polarised, light settings): 1.7 min on 16 vCPUs (AMD EPYC).", "r²SCAN+U single point (40 atoms, 18 k-points, spin-polarised): 90 s on 4 vCPUs (AMD EPYC).", "r²SCAN+U single point, 46 runs: from 26 s (40 atoms, 60 k-points, light settings) to 16 min (80 atoms, 30 k-points, spin-polarised, light settings) on 16 vCPUs (AMD EPYC), summing to 2.6 h.", "r²SCAN+U single point (80 atoms, 30 k-points, spin-polarised, light settings): 8.5 min on 32 vCPUs (Intel Xeon).", "r²SCAN+U single point, with its SCF unconverged, 2 runs (40 atoms, 18 k-points, spin-polarised): 11 to 15 min each on 4 vCPUs (AMD EPYC).", "r²SCAN+U single point, with its SCF unconverged, 3 runs (80 atoms, spin-polarised, light settings): from 12 min (30 k-points) to 17 min (36 k-points) on 16 vCPUs (AMD EPYC), summing to 42 min.", "r²SCAN+U single point, with its SCF unconverged (80 atoms, 100 k-points, spin-polarised): 35 min on 32 vCPUs (AMD EPYC).", "r²SCAN+U relaxation, 10 runs: from 64 s (80 atoms, 18 k-points, spin-polarised, 2 steps) to 15 min (80 atoms, 40 k-points, spin-polarised, 15 steps) on 16 vCPUs (AMD EPYC), summing to 69 min.", "r²SCAN+U relaxation, with its SCF unconverged, 3 runs (spin-polarised): from 24 min (40 atoms, 80 k-points, 2 steps) to 93 min (80 atoms, 40 k-points) on 16 vCPUs, summing to 2.6 h.", "r²SCAN+U relaxation, out of memory (80 atoms, 40 k-points, spin-polarised): 31 s on 32 vCPUs (AMD EPYC).", "r²SCAN+U relaxation (40 atoms, 80 k-points, spin-polarised, 14 steps): 74 min on 32 vCPUs (AMD EPYC).", "r²SCAN+U single point with band energies, 3 runs (80 atoms, spin-polarised): from 63 s (12 k-points, bands at 12 k-points) to 3.9 min (40 k-points, bands at 34 k-points) on 16 vCPUs (AMD EPYC), summing to 8.6 min.", "r²SCAN+U+SOC single point with band energies (80 atoms, 12 k-points, bands at 12 k-points): 4.0 min on 16 vCPUs (AMD EPYC).", "Together these used 527 vCPU-hours."]}}